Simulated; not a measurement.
{"formula": "In(HF2)F2", "space_group": "C2/c", "property": "relaxed structure and formation energy", "method": {"name": "r²SCAN+rVV10", "program": "dft", "known_error": "On layered crystals in our tests, it missed measured formation enthalpies by 0.08 eV per atom and volumes by 1.9% on average; but in 131 F-rich crystals, r²SCAN+rVV10, mostly without a U, made every volume smaller than the measured one, by 6% on average. Its competing phases and elements may have used any of our builds. Put on one zero, their energies agreed within 0.13 meV per atom in nine of ten, but about one magnetic run in fifty ended in another state."}, "notes": ["A learned potential took the relaxation's first steps, and DFT finished it. No distortion of lower symmetry was looked for, except any that an order of spins or orbitals brings, so the crystal may be unstable against one.", "The hull is built from a list of measured and predicted phases of these elements, in the same method. Most of those were relaxed by a learned potential and then loosely by DFT, which in a few left the potential's cell as it was.", "A label such as F1 counts that element's sites, in the structure's order.", "The formation energy is relative to fcc In, H₂ molecules and F₂ molecules.", "Our list of phases has no other structure of this formula, so none was compared.", "The gap of a halide in r²SCAN+rVV10 is typically 25 to 35% too narrow, by our tests."], "caution": "Some of these results are doubtful; see the notes after them.", "values": {"formation_energy_eV_per_atom": -2.385, "energy_above_hull_meV_per_atom": 68, "cohesive_energy_eV_per_atom": 3.81, "band_gap_eV": 5.14, "gap_is_direct": true, "least_direct_gap_eV": 5.14, "density_g_per_cm3": 4.59, "volume_Å3_per_atom": 11.57, "magnetic_order": "none", "dimensions_of_bonding": 2, "is_polar": false, "nearest_neighbours_Å": {"H–F": 1.14, "In–F": 2.07}, "neighbours": {"In": "6 F (2 at 2.07, 2 at 2.08 and 2 at 2.12 Å) [InF₆ octahedron, angles 77 to 97°]", "H": "2 F at 1.14 Å (173° apart)", "F1": "2 In at 2.08 and 2.12 Å (103° apart)", "F2": "1 H at 1.14 Å and 1 In at 2.07 Å"}, "shortest_distances_of_other_pairs_Å": {"In–In": 3.29}, "lowest_mixture_of_other_formulas": [{"formula": "InF3", "space_group": "Pnma", "share_of_atoms": 0.667, "formation_energy_eV_per_atom": -2.841, "structure_is_by_analogy": true}, {"formula": "HF", "space_group": "Cmc2_1", "share_of_atoms": 0.333, "formation_energy_eV_per_atom": -1.678, "structure_is_from": "our own calculations"}], "energy_above_that_mixture_meV_per_atom": 68}, "structure": {"cell": {"a": 5.371, "b": 11.937, "c": 5.314, "beta": 125.44}, "sites": [["In", "4e", 0, 0.0816, 0.25], ["H", "4e", 0, 0.6905, 0.25], ["F", "8f", 0.2368, 0.0542, 0.7219], ["F", "8f", 0.196, 0.3039, 0.7239]], "relaxed_in": "r²SCAN+rVV10", "before_relaxation": {"source": "a calculated one from the Alexandria database", "space_group": "C2/c", "cell": {"a": 5.185, "b": 12.987, "c": 5.754, "beta": 106.45}, "sites": [["In", "4e", 0, 0.0673, 0.25], ["H", "4e", 0, 0.6794, 0.25], ["F", "8f", 0.2165, 0.0485, 0.6192], ["F", "8f", 0.2294, 0.3178, 0.787]]}}, "notes_on_the_results": {"notes": ["The crystal's relaxation moved far from the starting structure.", "Through its 6 F, In shares edges with 2 In.", "The strongest bonds, judged by their lengths, form layers, and the shortest contact between those is H–F at 2.65 Å. Between atoms other than H it is F–F at 2.77 Å.", "The InF₃ in the mixture lies 9 meV per atom below a measured form, which is in space group R-3c (COD 1535574).", "No moments survive from a start with parallel spins.", "The band gap is direct, at Γ."]}, "run_times": {"relaxation_and_ground_state": ["The learned potential PET-MAD, first guess at the structure, which DFT may not use (12 atoms): 12 s on 4 vCPUs (Intel Xeon).", "r²SCAN+rVV10 single point (12 atoms, 60 k-points, spin-polarised): 16 s on 4 vCPUs (Intel Xeon).", "r²SCAN+rVV10 relaxation, 3 runs (12 atoms): from 6 s (72 k-points, 2 steps) to 14 s (325 k-points, 2 steps) on 16 vCPUs (Intel Xeon), summing to 34 s.", "r²SCAN+rVV10 single point with band energies (12 atoms, 72 k-points, bands at 124 k-points): 8 s on 16 vCPUs (Intel Xeon).", "r²SCAN+rVV10 single point with band energies (12 atoms, 72 k-points, bands at 43 k-points): 14 s on 4 vCPUs (Intel Xeon).", "Together these used 14 vCPU-minutes."]}}